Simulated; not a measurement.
{"formula": "DyCrB4", "space_group": "Pbam", "property": "magnetic moments under pressure", "method": {"name": "r²SCAN, from cells of slightly less and more volume with the shape and atoms relaxed, at 0 K", "program": "our DFT code", "known_error": "In our tests of r²SCAN on three strongly magnetic metals, the net moment's fall with pressure was within 12% of the measured one in two of them, but three times too small in YFe₂, and in 29 crystals whose d ln m/d ln V was 1 or more, another meta-GGA found no magnetic order in half, and typically differed by a factor of two in the rest; none of those tests used our PAW files with 4f in the core."}, "notes": ["The remaining notes are on the crystal's structure and ground state.", "Dy is calculated as trivalent, with its 4f electrons held in the core, so their moment and levels are left out. Its PAW file is pslibrary's, regenerated with an added f projector that was set by agreement with VASP.", "r²SCAN can give a metal moments that are too large, or that the real one lacks, and can choose the wrong order."], "values": {"log_moment_slope_with_log_volume": 2.11, "hydrostatic_bulk_modulus_GPa": 205}, "structure": {"cell": {"a": 5.935, "b": 11.476, "c": 3.453}, "sites": [["Dy", "4g", 0.1239, 0.1513, 0], ["Cr", "4g", 0.1262, 0.4173, 0], ["B", "4h", 0.0251, 0.6911, 0.5], ["B", "4h", 0.1132, 0.5465, 0.5], ["B", "4h", 0.1375, 0.9678, 0.5], ["B", "4h", 0.2178, 0.8154, 0.5]], "relaxed_in": "r²SCAN", "starting_structure": "a calculated one from the Materials Project"}, "ground_state": {"method": "r²SCAN", "program": "our DFT code", "energy_above_hull_meV_per_atom": 0, "magnetic_order_without_4f_moments": "antiferromagnetic"}, "notes_on_the_results": {"notes": ["With 2% less and more volume (steps of 0.02 in ln V), and the shape and atoms relaxed, in the same magnetic order, the pressure changes by +4.27 and −3.94 GPa, which is a bulk modulus of 205 GPa. Each 1% of volume changes a by 0.30%, b by 0.30% and c by 0.40%.", "The integral of the spin density's size, which is 0.36 μB per atom, changes by −4.23% when squeezed and by +4.23% when stretched, so d ln m/d ln V is 2.11."]}, "run_times": {"this_property": ["Our DFT code, r²SCAN relaxation in a fixed cell, 6 runs (24 atoms, 360 k-points, spin-polarised): from 52 s (2 steps) to 98 s (4 steps) on 16 vCPUs (AMD EPYC), summing to 6.9 min."]}}